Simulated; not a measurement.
{"formula": "K4GeO4", "space_group": "P2_1/c", "property": "effective masses", "method": {"name": "r²SCAN without spin–orbit coupling or phonons, as the bare bands' conductivity masses, averaged over each edge's carriers at 300 K", "program": "The DFT code and BoltzTraP2 26.3.1", "known_error": "We have no test on bands as narrow as its holes', whose masses depend strongly on the functional, and whose real carriers often hop as small polarons, while in our tests the electrons' masses of 12 semiconductors were 8% off HSE06's."}, "notes": ["A carrier's mass is the harmonic mean over directions.", "The distance to the next band is the least at one k-point, among the states within 0.1 eV of the edge.", "A density-of-states mass gives the effective density of states at 300 K, and can lie under the conductivity mass where a band isn't parabolic.", "Values are capped at 50 mₑ. A heavier mass is only rough, and the interpolation's noise can make it far too light.", "Coordinates of k are in the reciprocal axes of the conventional cell.", "The remaining notes are on the crystal's structure and ground state.", "The gap in r²SCAN is typically 20 to 30% too narrow, by our tests."], "structure": {"cell": {"a": 10.436, "b": 6.548, "c": 10.475, "beta": 111.76}, "sites": [["K", "4e", 0.0599, 0.0903, 0.197], ["K", "4e", 0.1627, 0.6057, 0.0831], ["K", "4e", 0.3672, 0.6708, 0.8884], ["K", "4e", 0.4298, 0.1999, 0.7977], ["Ge", "4e", 0.2415, 0.1341, 0.9903], ["O", "4e", 0.0784, 0.2602, 0.4673], ["O", "4e", 0.2227, 0.4981, 0.3369], ["O", "4e", 0.3039, 0.5315, 0.6357], ["O", "4e", 0.362, 0.1619, 0.5186]], "relaxed_in": "r²SCAN", "starting_structure": "a measured one from the Crystallography Open Database"}, "values": {"electron_mass_mₑ": 0.46, "electron_masses_by_direction_mₑ": {"at 13° from [101]": 0.45, "along b": 0.46, "at 14° from [10−1]": 0.47}, "electron_density_of_states_mass_mₑ": 0.45, "effective_density_of_conduction_states_at_300_K_per_cm3": 7.6e+18, "conduction_bottom_at": "Γ", "distance_to_the_next_conduction_band_eV": 1.61, "hole_mass_mₑ": 22, "hole_masses_by_direction_mₑ": {"along b": 10, "at 12° from [10−1]": 48, "at 11° from [101]": "over 50"}, "hole_density_of_states_mass_mₑ": 18, "effective_density_of_valence_states_at_300_K_per_cm3": 1.9e+21, "valence_top_at": "near k = (0.5, 0.43, 0)", "distance_to_the_next_valence_band_eV": 0.0}, "ground_state": {"method": "r²SCAN", "program": "dft", "energy_above_hull_meV_per_atom": 0, "magnetic_order": "none"}, "notes_on_the_results": {"notes": ["Holes, whose edge lies at a point near k = (0.5, 0.43, 0): 10.0 mₑ along b, 48.5 at 12° from [10−1] and 75 at 11° from [101], with a harmonic mean of 22.4. Their density-of-states mass, with all bands and valleys, is 17.8 mₑ. At the edge's own wavevector, the next band lies 0.02 eV lower. Among the states within 0.1 eV of the edge, that vertical distance falls to zero."]}, "run_times": {"this_property": ["r²SCAN single point with band energies, 6 runs (36 atoms, 18 k-points): from 10 s (bands at 12 k-points) to 77 s (bands at 320 k-points) on 16 vCPUs (AMD EPYC), summing to 4.2 min.", "r²SCAN single point with band energies (36 atoms, 18 k-points, bands at 1 k-point): 22 s on 4 vCPUs (AMD EPYC).", "BoltzTraP2, band interpolation and Boltzmann transport (36 atoms, 15 bands, 326 irreducible k-points): 15 s on 4 vCPUs (AMD EPYC).", "Together these used 70 vCPU-minutes."]}}